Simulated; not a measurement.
{"formula": "Lu2Co2Pb", "space_group": "Cmmm", "property": "plasma frequency and Fermi velocity", "method": {"name": "r²SCAN", "program": "The DFT code and BoltzTraP2 26.3.1", "known_error": "In our tests on 28 metals, its plasma frequencies missed the measured ones by 13% in the median and were mostly too high, most of all in the magnets Fe and FeSn, at 1.7 and 2.6 times the measured."}, "notes": ["BoltzTraP2 interpolated the bands from 192 irreducible k-points. The sums over the Fermi surface are at 300 K, without spin–orbit coupling. The plasma frequency is Drude's, unscreened. All electrons are taken to have one mean free path λ, which isn't calculated. Correlations that make electrons heavier are left out.", "These are the figures of the magnetic order that is given, and can change much with that order.", "The remaining notes are on the crystal's structure and ground state.", "r²SCAN puts the magnetic metals Cr, Fe and Co too low in energy beside many of their compounds, so one that has been made can seem unstable, most of all where that element is among its competing phases.", "r²SCAN can give a metal moments that are too large, or that the real one lacks, and can choose the wrong order."], "values": {"plasma_frequency_eV": 3.47, "rms_fermi_velocity_1e5_m_per_s": 6.09, "resistivity_times_mean_free_path_1e-16_ohm_m2": 26.0, "lowest_plasma_frequency_eV": 1.71, "highest_plasma_frequency_eV": 4.7, "resistivity_times_mean_free_path_along_best_axis_1e-16_ohm_m2": 14.9, "resistivity_times_mean_free_path_along_worst_axis_1e-16_ohm_m2": 80.7}, "structure": {"cell": {"a": 3.79, "b": 13.811, "c": 3.855}, "sites": [["Lu", "4i", 0, 0.1396, 0], ["Co", "4j", 0, 0.2919, 0.5], ["Pb", "2c", 0.5, 0, 0.5]], "relaxed_in": "r²SCAN", "starting_structure": "a calculated one, made by putting other elements into a structure from the Materials Project or the Crystallography Open Database and relaxing it with the learned potential PET-OMat"}, "ground_state": {"method": "r²SCAN", "program": "dft", "energy_above_hull_meV_per_atom": 24, "magnetic_order": "antiferromagnetic"}, "notes_on_the_results": {"notes": ["The plasma frequency is 4.70 eV along a, 3.33 along c and 1.71 along b, with a root mean square of 3.47. On their own k-mesh, these sums have 0.25 states per eV and atom at the Fermi level.", "The resistivity times λ is 14.9 × 10⁻¹⁶ Ω m² along a, 27.8 along c and 80.7 along b, with a harmonic mean of 26.0."]}, "run_times": {"this_property": ["r²SCAN single point with band energies, 3 runs (10 atoms, 540 k-points, spin-polarised): from 29 s (bands at 81 k-points) to 54 s (bands at 320 k-points) on 16 vCPUs (Intel Xeon), summing to 2.1 min.", "BoltzTraP2, band interpolation and Boltzmann transport, 2 runs (10 atoms, 10 bands): 7 s (81 irreducible k-points) and 8 s (192 irreducible k-points) on 4 vCPUs (AMD EPYC).", "Together these used 34 vCPU-minutes."]}}